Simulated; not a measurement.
{"formula": "MgTa2Pd9", "space_group": "I4/mmm", "property": "orbital make-up of the electronic states", "method": {"name": "r²SCAN, with Löwdin's projections of the states", "program": "our DFT code", "known_error": "In our tests on 61 crystals, our DFT code and VASP agreed within 0.05 eV on a centre and 1 point on a share nine times in ten, but another choice of orbitals often changes a share by 10 to 60% of itself, and typically moves a centre by 0.1 eV, or by 0.3 for an early metal's d and 0.7 for a metal's p."}, "notes": ["Our DFT code projects the states on free atoms' orbitals, made orthogonal by Löwdin's method, and our own script averages over energy, so counts and shares are approximate.", "A shell's centre is the mean energy of the middle 80% of its filled states, over all its element's atoms, and its marks are the means around their 10% and 90% points. Its count includes its share of the bonds, so a formally empty shell has one too.", "Energies are from the Fermi level, and states are counted down to −12 eV, or −17 for Ta 5d. A shell may have gaps between its marks, so its centre is a mean and needn't be a level. Weight in a distant band can pull a mark far out, and the centre too.", "Densities of states are of both spins, and are converged to about 5%, except beside narrow peaks and in dips. Those at the Fermi level are averaged over about 0.1 eV, so beside a steep edge they take in its tail.", "The rest of the states lies in shells that aren't named, such as most elements' outer s, or in no orbital, as between the atoms. Most metals' empty p shells aren't projected on, so their neighbours' counts and shares take in part of that weight.", "These states are calculated without spin–orbit coupling, which would split Ta 5d."], "caution": "The crystal's structure or ground state is in some doubt; see the notes after the results.", "structure": {"cell": {"a": 3.948, "c": 23.543}, "sites": [["Mg", "2a", 0, 0, 0], ["Ta", "4e", 0, 0, 0.3343], ["Pd", "2b", 0, 0, 0.5], ["Pd", "4d", 0, 0.5, 0.25], ["Pd", "4e", 0, 0, 0.1658], ["Pd", "8g", 0, 0.5, 0.0864]], "relaxed_in": "r²SCAN", "starting_structure": "a calculated one, made by putting other elements into a structure from the Materials Project or the Crystallography Open Database and relaxing it with the learned potential PET-OMat"}, "values": {"filled_shells": {"Ta 5d": {"electrons_per_atom": 3.6, "centre_eV": -3.36, "lower_mark_eV": -5.6, "upper_mark_eV": -0.7}, "Pd 4d": {"electrons_per_atom": 9.3, "centre_eV": -3.26, "lower_mark_eV": -5.3, "upper_mark_eV": -1.2}}, "states_at_the_fermi_level_per_eV_per_atom": 0.25, "mean_states_per_eV_per_atom_in_ranges_from_the_fermi_level": {"−1.5 to 0 eV": 0.88, "−0.3 to 0 eV": 0.33, "0 to 0.3 eV": 0.26, "0 to 1.5 eV": 0.53}, "shares_at_the_fermi_level_percent": {"Pd 4d": 35, "Ta 5d": 28, "the rest": 38}, "states_at_the_fermi_level_per_eV_per_atom_of_its_element": {"Ta 5d": 0.41, "Pd 4d": 0.11}}, "ground_state": {"method": "r²SCAN", "program": "our DFT code", "energy_above_hull_meV_per_atom": 51, "magnetic_order": "none"}, "notes_on_the_results": {"notes": ["Within 1.5 eV of the Fermi level the density of states, per eV and atom and averaged over about 0.1 eV, is highest (1.37) at −1.05 eV. Within 1.5 eV of the Fermi level it is lowest (0.25) at the Fermi level.", "The remaining notes are on the crystal's structure and ground state.", "Another structure of this formula, one from Alexandria in space group P4/mmm, lies 36 meV per atom below the crystal."]}, "run_times": {"this_property": ["Our DFT code, r²SCAN single point with density of states (12 atoms, 9×9×9 k-mesh, 17×17×17 k-mesh for the density of states): 47 s on 16 vCPUs (AMD EPYC)."]}}